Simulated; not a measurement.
{"formula": "IrZnB", "space_group": "P2_1/m", "property": "orbital make-up of the electronic states", "method": {"name": "r²SCAN, with Löwdin's projections of the states", "program": "our DFT code", "known_error": "In our tests on 61 crystals, our DFT code and VASP agreed within 0.05 eV on a centre and 1 point on a share nine times in ten, but another choice of orbitals often changes a share by 10 to 60% of itself, and typically moves a centre by 0.1 eV, or by 0.3 for an early metal's d and 0.7 for a metal's p."}, "notes": ["Our DFT code projects the states on free atoms' orbitals, made orthogonal by Löwdin's method, and our own script averages over energy, so counts and shares are approximate.", "A shell's centre is the mean energy of the middle 80% of its filled states, over all its element's atoms, and its marks are the means around their 10% and 90% points. Its count includes its share of the bonds, so a formally empty shell has one too.", "In our tests against measurement (in arXiv:1505.05245 and arXiv:2007.11150), r²SCAN put the d states of Zn and Cd 1.6 to 3.2 eV too high.", "Energies are from the Fermi level, and states are counted down to −12 eV, or −17 for Zn 3d and B 2p. A shell may have gaps between its marks, so its centre is a mean and needn't be a level. Weight in a distant band can pull a mark far out, and the centre too.", "Densities of states are of both spins, and are converged to about 5%, except beside narrow peaks and in dips. Those at the Fermi level are averaged over about 0.1 eV, so beside a steep edge they take in its tail.", "The rest of the states lies in shells that aren't named, such as most elements' outer s, or in no orbital, as between the atoms. Most metals' empty p shells aren't projected on, so their neighbours' counts and shares take in part of that weight.", "These states are calculated without spin–orbit coupling, which would split Ir 5d."], "values": {"filled_shells": {"Ir 5d": {"electrons_per_atom": 8.0, "centre_eV": -3.83, "lower_mark_eV": -7.4, "upper_mark_eV": -1.2}, "Zn 3d": {"electrons_per_atom": 10.0, "centre_eV": -7.38, "lower_mark_eV": -8.0, "upper_mark_eV": -6.5}, "B 2p": {"electrons_per_atom": 2.6, "centre_eV": -5.3, "lower_mark_eV": -9.6, "upper_mark_eV": -1.3}}, "states_at_the_fermi_level_per_eV_per_atom": 0.31, "mean_states_per_eV_per_atom_in_ranges_from_the_fermi_level": {"−1.5 to 0 eV": 0.41, "−0.3 to 0 eV": 0.32, "0 to 0.3 eV": 0.25, "0 to 1.5 eV": 0.23}, "shares_at_the_fermi_level_percent": {"Ir 5d": 58, "B 2p": 23, "Zn 3d": 2, "the rest": 16}, "states_at_the_fermi_level_per_eV_per_atom_of_its_element": {"Ir 5d": 0.54, "Zn 3d": 0.017, "B 2p": 0.21}}, "structure": {"cell": {"a": 4.204, "b": 2.899, "c": 5.922, "beta": 99.33}, "sites": [["Ir", "2e", 0.1779, 0.25, 0.1708], ["Zn", "2e", 0.7392, 0.25, 0.4445], ["B", "2e", 0.6452, 0.25, 0.0483]], "relaxed_in": "r²SCAN", "starting_structure": "a calculated one from the Alexandria database"}, "ground_state": {"method": "r²SCAN", "program": "our DFT code", "energy_above_hull_meV_per_atom": 33, "magnetic_order": "none"}, "notes_on_the_results": {"notes": ["Within 1.5 eV of the Fermi level the density of states, per eV and atom and averaged over about 0.1 eV, is highest (0.63) at −1.25 eV. Within 1.5 eV of the Fermi level it is lowest (0.16) at +0.60 eV."]}, "run_times": {"this_property": ["Our DFT code, r²SCAN single point with density of states (6 atoms, 648 k-points, 4,048-point k-mesh for the density of states): 21 s on 16 vCPUs (AMD EPYC)."]}}